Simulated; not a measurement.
{"formula": "TiIr2Al8", "space_group": "Immm", "property": "orbital make-up of the electronic states", "method": {"name": "r²SCAN, with Löwdin's projections of the states", "program": "our DFT code", "known_error": "In our tests on 61 crystals, our DFT code and VASP agreed within 0.05 eV on a centre and 1 point on a share nine times in ten, but another choice of orbitals often changes a share by 10 to 60% of itself, and typically moves a centre by 0.1 eV, or by 0.3 for an early metal's d and 0.7 for a metal's p."}, "notes": ["Our DFT code projects the states on free atoms' orbitals, made orthogonal by Löwdin's method, and our own script averages over energy, so counts and shares are approximate.", "A shell's centre is the mean energy of the middle 80% of its filled states, over all its element's atoms, and its marks are the means around their 10% and 90% points. Its count includes its share of the bonds, so a formally empty shell has one too.", "Energies are from the Fermi level, and states are counted down to −12 eV, or −17 for Ti 3d and Al 3p. A shell may have gaps between its marks, so its centre is a mean and needn't be a level. Weight in a distant band can pull a mark far out, and the centre too.", "Densities of states are of both spins, and are converged to about 5%, except beside narrow peaks and in dips. Those at the Fermi level are averaged over about 0.1 eV, so beside a steep edge they take in its tail.", "The rest of the states lies in shells that aren't named, such as most elements' outer s, or in no orbital, as between the atoms. Most metals' empty p shells aren't projected on, so their neighbours' counts and shares take in part of that weight.", "These states are calculated without spin–orbit coupling, which would split Ir 5d."], "values": {"filled_shells": {"Ti 3d": {"electrons_per_atom": 3.2, "centre_eV": -1.31, "lower_mark_eV": -4.3, "upper_mark_eV": -0.2}, "Ir 5d": {"electrons_per_atom": 8.2, "centre_eV": -3.45, "lower_mark_eV": -5.6, "upper_mark_eV": -1.5}, "Al 3p": {"electrons_per_atom": 2.1, "centre_eV": -4.0, "lower_mark_eV": -8.2, "upper_mark_eV": -0.8}}, "states_at_the_fermi_level_per_eV_per_atom": 0.26, "mean_states_per_eV_per_atom_in_ranges_from_the_fermi_level": {"−1.5 to 0 eV": 0.48, "−0.3 to 0 eV": 0.45, "0 to 0.3 eV": 0.19, "0 to 1.5 eV": 0.19}, "shares_at_the_fermi_level_percent": {"Al 3p": 40, "Ti 3d": 35, "Ir 5d": 14, "the rest": 11}, "states_at_the_fermi_level_per_eV_per_atom_of_its_element": {"Ti 3d": 0.99, "Ir 5d": 0.21, "Al 3p": 0.14}}, "structure": {"cell": {"a": 3.929, "b": 7.545, "c": 11.377}, "sites": [["Ti", "2a", 0, 0, 0], ["Ir", "4i", 0, 0, 0.3007], ["Al", "4h", 0, 0.1906, 0.5], ["Al", "4j", 0.5, 0, 0.1572], ["Al", "8l", 0, 0.2754, 0.1595]], "relaxed_in": "r²SCAN", "starting_structure": "a calculated one from the Alexandria database"}, "ground_state": {"method": "r²SCAN", "program": "our DFT code", "energy_above_hull_meV_per_atom": 24, "magnetic_order": "none"}, "notes_on_the_results": {"notes": ["Within 1.5 eV of the Fermi level the density of states, per eV and atom and averaged over about 0.1 eV, is highest (0.64) at −0.30 eV. Within 1.5 eV of the Fermi level it is lowest (0.086) at +1.00 eV."]}, "run_times": {"this_property": ["Our DFT code, r²SCAN single point with density of states (11 atoms, 10×10×10 k-mesh, 19×19×19 k-mesh for the density of states): 31 s on 16 vCPUs (AMD EPYC)."]}}